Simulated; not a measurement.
{"formula": "NaNb10O18", "space_group": "P2_1/c", "property": "orbital make-up of the electronic states", "method": {"name": "r²SCAN, with Löwdin's projections of the states", "program": "our DFT code", "known_error": "In our tests on 61 crystals, our DFT code and VASP agreed within 0.05 eV on a centre and 1 point on a share nine times in ten, but another choice of orbitals often changes a share by 10 to 60% of itself, and typically moves a centre by 0.1 eV, or by 0.3 for an early metal's d and 0.7 for a metal's p."}, "notes": ["Our DFT code projects the states on free atoms' orbitals, made orthogonal by Löwdin's method, and our own script averages over energy, so counts and shares are approximate.", "A shell's centre is the mean energy of the middle 80% of its filled states, over all its element's atoms, and its marks are the means around their 10% and 90% points. Its count includes its share of the bonds, so a formally empty shell has one too.", "What a shell has below the lowest energy that is counted, as in the 2s bands of N, O and F, is left out, so its count can be short.", "Energies are from the valence-band top, and states are counted down to −12 eV. A shell may have gaps between its marks, so its centre is a mean and needn't be a level. Weight in a distant band can pull a mark far out, and the centre too.", "The shares of the highest filled and the lowest empty state are means over any states that are degenerate with them. Those within 0.3 eV can differ, since a flatter band nearby can outweigh that state.", "The rest of the states lies in shells that aren't named, such as most elements' outer s, or in no orbital, as between the atoms. Most metals' empty p shells aren't projected on, so their neighbours' counts and shares take in part of that weight.", "The remaining notes are on the crystal's structure and ground state.", "r²SCAN can choose the wrong magnetic order, or give one to a crystal that really has none."], "caution": "The crystal's structure or ground state is in some doubt; see the notes after the results.", "structure": {"cell": {"a": 7.851, "b": 9.34, "c": 10.313, "beta": 110.56}, "sites": [["Na", "2a", 0, 0, 0], ["Nb", "4e", 0.0038, 0.1157, 0.6688], ["Nb", "4e", 0.1795, 0.6299, 0.1223], ["Nb", "4e", 0.1967, 0.127, 0.4824], ["Nb", "4e", 0.3953, 0.1133, 0.2713], ["Nb", "4e", 0.3974, 0.6288, 0.4397], ["O", "4e", 0.0097, 0.2385, 0.8499], ["O", "4e", 0.1973, 0.7473, 0.4607], ["O", "4e", 0.2, 0.0066, 0.3027], ["O", "4e", 0.201, 0.5132, 0.304], ["O", "4e", 0.2034, 0.2475, 0.1473], ["O", "4e", 0.3934, 0.0089, 0.0986], ["O", "4e", 0.4007, 0.5039, 0.1081], ["O", "4e", 0.4123, 0.7337, 0.2746], ["O", "4e", 0.4173, 0.2442, 0.4313]], "relaxed_in": "r²SCAN", "starting_structure": "a calculated one from the Materials Project"}, "values": {"filled_shells": {"Nb 4d": {"electrons_per_atom": 3.0, "centre_eV": -4.03, "lower_mark_eV": -7.3, "upper_mark_eV": -0.4}, "O 2p": {"electrons_per_atom": 4.9, "centre_eV": -5.1, "lower_mark_eV": -7.2, "upper_mark_eV": -3.4}}, "shares_within_0.3_eV_of_the_valence_band_top_percent": {"Nb 4d": 77, "O 2p": 18, "the rest": 5}, "shares_within_0.3_eV_of_the_conduction_band_bottom_percent": {"Nb 4d": 81, "O 2p": 16, "the rest": 3}, "shares_of_the_highest_filled_state_percent": {"Nb 4d": 76, "O 2p": 18, "the rest": 6}, "shares_of_the_lowest_empty_state_percent": {"Nb 4d": 86, "O 2p": 12, "the rest": 2}, "other_spins_edge_below_the_valence_band_top_eV": 0.07, "other_spins_edge_above_the_conduction_band_bottom_eV": 0.05, "top_and_bottom_have_opposite_spins": false}, "ground_state": {"method": "r²SCAN", "program": "our DFT code", "energy_above_hull_meV_per_atom": 9, "magnetic_order": "ferromagnetic", "kind_of_order_is_decided_in_this_method": false}, "notes_on_the_results": {"notes": ["The remaining notes are on the crystal's structure and ground state.", "The magnetic order is undecided, since the lowest states are too close to rank with confidence.", "In r²SCAN, a gap as narrow as this crystal's is often half the real one, or less."]}, "run_times": {"this_property": ["Our DFT code, r²SCAN single point with density of states (58 atoms, 36 k-points, 288-point k-mesh for the density of states, spin-polarised): 6.9 min on 16 vCPUs (AMD EPYC)."]}}